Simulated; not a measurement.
{"title": "Infrared bands before and after a step. Ge₂H₆(g) → GeH₃* + GeH₃*, at two bonded surface atoms (bare Ge and bare Ge) on otherwise H-covered Si(110)", "sort": "dissociative adsorption", "process": "epitaxy on Si from the vapour, or its doping, pretreatment or contamination", "equation": "Ge₂H₆(g) → GeH₃* + GeH₃*", "surface": "H-covered Si(110): unreconstructed. Each dangling bond bears H, except at the reacting site. The site is two bonded surface atoms (Ge and Ge), which are bare. What it costs to uncover a site isn't counted. In the equation, * marks a group on the surface.", "molecules": ["digermane"], "series": [{"series": "dissociative adsorption, as the site's atoms change (reaction: Ge₂H₆(g) → GeH₃* + GeH₃*; crystal: Si; face: (110); cover of the other sites: H; site: two bonded surface atoms)", "what_changes": "the site's atoms", "here": "at two bonded surface atoms (bare Ge and bare Ge)"}, {"series": "dissociative adsorption, as the face changes (reaction: Ge₂H₆(g) → GeH₃* + GeH₃*; crystal: Si; cover of the other sites: H; site's atoms: Ge and Ge)", "what_changes": "the face", "here": "(110), at two bonded surface atoms (bare Ge and bare Ge)"}, {"series": "dissociative adsorption, as the reaction changes (crystal: Si; face: (110); cover of the other sites: H; at two bonded surface atoms (bare Ge and bare Ge))", "what_changes": "the reaction", "here": "Ge₂H₆(g) → GeH₃* + GeH₃*"}], "method": {"structures": "The slab has 5 atomic layers, and was built at the bulk's r²SCAN+rVV10 lattice constants. Its lowest layer is held, as is the underside's ending of H. The top's reconstruction and cover were chosen, and weren't tested against others. A learned potential (or in a few steps a rule) proposed the step's product, and r²SCAN+rVV10 in our DFT code relaxed it and the surface before the step. Lower forms may exist. The periodic cell is 11.53 by 10.87 Å at 90°, with about 10 Å of vacuum along z. For this record each method relaxed all but the 24 held atoms again, in that same cell, by our quasi-Newton optimiser on VASP's forces, to 0.015 eV/Å unless a doubt says otherwise.", "dft": "Plane-wave PAW DFT in VASP 6.6.1, with a cutoff of 520 eV, a 2×2 mesh of k-points shifted from Γ by 0.5 and 0.5 of a step, Gaussian smearing of 0.02 eV, a dipole correction, and no spin unless a note says so. A value is r²SCAN+rVV10's unless it names another method.", "vibrations": "Each method's force constants are from central differences of its forces, at ±0.03 Å, or ±0.015 Å for an H on C, N, O, F or another H. Only the atoms whose positions are listed move: the added and the reacting groups, some other groups whose bond to H the step stretches, shortens or turns, and some of the atoms that hold them. The others are held in place, and atoms that a translation of the slab relates share their constants.", "bands": "A band gathers nearby modes with one assignment, and gives their summed intensity and their mean wavenumber, weighted by the intensities of r²SCAN+rVV10's modes. Another method's modes, and those with every moving H replaced by D, are matched by overlap, and left out where that is poor. Modes under 300 cm⁻¹ aren't given, nor the slab's own, nor most that are dark because like groups move out of phase. A band's coupling is the kinetic energy that the held neighbours would have as free masses, as a share of its own. It's stated from 4%, where the band is less sure, and the band is left out from 8%, or from 30% for a ligand's own motion. Some that are given still lie among the slab's own phonons, and would mix with them.", "assignments": "Our code makes the assignments, by each bond's share of the potential energy and the bends' kinetic energies. Shares are rough for bends, and for bonds in a ring or a bridge, so a name with a share under half is unsure too. “On” lists a group's bonded neighbours, and a dash says nothing of a bond's order. Symmetric and antisymmetric compare a bridge's bonds to like atoms, and otherwise the like bonds of the atom that is named first. A force constant is the Cartesian one between the bond's two atoms, along the bond, and not a valence one.", "intensities": "An intensity is the usual double-harmonic one, per mole of cells, for only the named directions of the field. The normal one is from the slope of the whole cell's dipole, so it includes the slab's screening, and is that for a field in the vacuum. That slope is found from the forces in fields of ±0.1 V/Å. The in-plane one sums both directions, from PBEsol's Born charges by perturbation theory, with no dipole correction. These are rough on so few k-points, and what their sum misses zero by is taken off the slab's own heavy atoms. ", "anharmonicity": "“With anharmonicity” is an estimate for stretches of H, which takes each bond as a Morse oscillator whose exponent is from DFT's forces at ±0.06 Å, with one exponent for all of a carbon's H. It's rough for hydrogen-bonded groups."}, "known_errors": ["Against 31 measured bands of groups on semiconductors, r²SCAN+rVV10's wavenumbers (with anharmonicity for stretches of H, and otherwise harmonic) are a median 0.6% off, or 12 cm⁻¹, with 12 too high. 30 are within 6%, and the worst is 7% off. Of 23 differences of 20 cm⁻¹ or more between like bands, 23 have the right sign, and their median error is 30%. That passed our marks, which were a median of 2.5%, nine in ten within 6%, four signs in five, and differences to 50%.", "Intensities weren't checked on surfaces. In 21 measured bands of 8 small gases, r²SCAN+rVV10's are a median 18% off, and lie between 0.7 and 1.6 times the measured ones, which are themselves unsure by 10 to 20%.", "On 10 structures, letting one more shell of atoms move moved the bands above 1200 cm⁻¹ by a median of under 0.1% (at most 0.9%), and moved or split the lower ones by a median 0.7% (at most 7.4%). The former's intensities of over 10 km/mol changed by a median of under 1% (at most 87%).", "On 10 structures, a cutoff of 800 eV with finer grids (or on a metal a finer k-mesh and semicore shells) moved the bands above 1200 cm⁻¹ by a median 0.4% (at most 0.9%), and moved or split the lower ones by a median 0.2% (at most 2.1%). The former's intensities of over 10 km/mol changed by a median 3% (at most 25%).", "Wavenumbers are unscaled, and are for this one structure at rest, with its periodic images moving in phase. Overtones, Fermi resonances, line widths, temperature, other conformers and sites, and coupling to groups that are held are all left out."], "before_the_step": {"moving_atoms": "Si₂H₂", "modes_given": "6 of 12", "bands": [{"assignment": "Si–H stretch of SiH on three Si", "at": "Si8 Si9", "modes": 2, "harmonic_per_cm": {"r²SCAN+rVV10": 2141, "rev-vdW-DF2": 2063, "PBEsol": 2078}, "with_anharmonicity_per_cm": 2061, "harmonic_with_D_per_cm": 1539, "normal_intensity_km_per_mol": {"r²SCAN+rVV10": 21, "rev-vdW-DF2": 20, "PBEsol": 16}, "bond_Å": {"r²SCAN+rVV10": 1.496, "rev-vdW-DF2": 1.509, "PBEsol": 1.51}, "force_constant_eV_per_Å2": 15.7}, {"assignment": "bend of SiH on three Si", "at": "Si8 Si9", "modes": 4, "harmonic_per_cm": {"r²SCAN+rVV10": 625, "rev-vdW-DF2": 603, "PBEsol": 590}, "range_per_cm": [617, 635], "harmonic_with_D_per_cm": 468}], "agreement": "rev-vdW-DF2's wavenumbers lie a mean 3.6% below r²SCAN+rVV10's. PBEsol's wavenumbers lie a mean 4.3% below r²SCAN+rVV10's.", "positions_Å": "Si8 3.84 6.80 13.62; Si9 7.69 6.80 13.62; H78 3.85 5.91 14.82; H79 7.68 5.91 14.82"}, "after_the_step": {"moving_atoms": "Ge₄Si₂H₈", "modes_given": "22 of 42", "bands": [{"assignment": "Si–H stretch of SiH on three Si", "at": "Si8 Si9", "share_percent": 75, "mixed_with": "antisymmetric Ge–H stretch of GeH₃ on Ge (25%)", "modes": 2, "harmonic_per_cm": {"r²SCAN+rVV10": 2167, "rev-vdW-DF2": 2095}, "range_per_cm": [2164, 2178], "by_field_per_cm": {"normal": 2178, "in_plane": 2165}, "with_anharmonicity_per_cm": 2088, "harmonic_with_D_per_cm": 1557, "bond_Å": {"r²SCAN+rVV10": 1.492, "rev-vdW-DF2": 1.504, "PBEsol": 1.507}, "force_constant_eV_per_Å2": 16.0}, {"assignment": "Ge–H stretch of GeH₃ on Ge", "at": "Ge83 Ge84", "share_percent": 75, "mixed_with": "Si–H stretch of SiH on three Si (25%)", "modes": 2, "harmonic_per_cm": {"r²SCAN+rVV10": 2158, "rev-vdW-DF2": 2081}, "range_per_cm": [2154, 2167], "with_anharmonicity_per_cm": 2080, "harmonic_with_D_per_cm": 1540, "normal_intensity_km_per_mol": {"r²SCAN+rVV10": 7.1, "rev-vdW-DF2": 7.2}, "bond_Å": {"r²SCAN+rVV10": 1.524, "rev-vdW-DF2": 1.536, "PBEsol": 1.533}, "force_constant_eV_per_Å2": 16.1}, {"assignment": "antisymmetric Ge–H stretch of GeH₃ on Ge", "at": "Ge83 Ge84", "modes": 2, "harmonic_per_cm": {"r²SCAN+rVV10": 2131, "rev-vdW-DF2": 2054, "PBEsol": 2072}, "with_anharmonicity_per_cm": 2054, "harmonic_with_D_per_cm": 1520, "normal_intensity_km_per_mol": {"r²SCAN+rVV10": 1.4, "rev-vdW-DF2": 1.1, "PBEsol": 5.0}, "in_plane_intensity_km_per_mol": {"PBEsol": 300}, "bond_Å": {"r²SCAN+rVV10": 1.532, "rev-vdW-DF2": 1.544, "PBEsol": 1.539}, "force_constant_eV_per_Å2": 15.5}, {"assignment": "symmetric Ge–H stretch of GeH₃ on Ge", "at": "Ge83 Ge84", "modes": 2, "harmonic_per_cm": {"r²SCAN+rVV10": 2114, "rev-vdW-DF2": 2032, "PBEsol": 2050}, "range_per_cm": [2110, 2115], "by_field_per_cm": {"normal": 2115, "in_plane": 2110}, "with_anharmonicity_per_cm": 2036, "harmonic_with_D_per_cm": 1499, "normal_intensity_km_per_mol": {"r²SCAN+rVV10": 69, "rev-vdW-DF2": 66, "PBEsol": 54}, "in_plane_intensity_km_per_mol": {"PBEsol": 22}, "bond_Å": {"r²SCAN+rVV10": 1.532, "rev-vdW-DF2": 1.544, "PBEsol": 1.539}, "force_constant_eV_per_Å2": 15.5}, {"assignment": "antisymmetric deformation of GeH₃ on Ge", "at": "Ge83 Ge84", "modes": 4, "harmonic_per_cm": {"r²SCAN+rVV10": 873, "rev-vdW-DF2": 841, "PBEsol": 831}, "range_per_cm": [868, 887], "harmonic_with_D_per_cm": 621}, {"assignment": "umbrella of GeH₃ on Ge", "at": "Ge83 Ge84", "modes": 2, "harmonic_per_cm": {"r²SCAN+rVV10": 772, "rev-vdW-DF2": 743, "PBEsol": 728}, "range_per_cm": [766, 788], "by_field_per_cm": {"normal": 788, "in_plane": 766}, "harmonic_with_D_per_cm": 554}, {"assignment": "bend of SiH on three Si", "at": "Si8 Si9", "modes": 2, "harmonic_per_cm": {"r²SCAN+rVV10": 653, "rev-vdW-DF2": 630, "PBEsol": 606}, "range_per_cm": [653, 660], "harmonic_with_D_per_cm": 480, "normal_intensity_km_per_mol": {"r²SCAN+rVV10": 0.2, "rev-vdW-DF2": 0.1, "PBEsol": 0.0}}, {"assignment": "bend of SiH on three Si", "at": "Si8 Si9", "modes": 2, "harmonic_per_cm": {"r²SCAN+rVV10": 616, "rev-vdW-DF2": 590, "PBEsol": 577}, "range_per_cm": [609, 617], "harmonic_with_D_per_cm": 463, "normal_intensity_km_per_mol": {"r²SCAN+rVV10": 0.9, "rev-vdW-DF2": 0.9, "PBEsol": 0.7}}, {"assignment": "rock of GeH₃ on Ge", "at": "Ge83 Ge84", "modes": 4, "harmonic_per_cm": {"r²SCAN+rVV10": 471, "rev-vdW-DF2": 451, "PBEsol": 442}, "range_per_cm": [458, 480], "harmonic_with_D_per_cm": 341, "in_plane_intensity_km_per_mol": {"PBEsol": 1.2}}], "agreement": "rev-vdW-DF2's wavenumbers lie a mean 3.8% below r²SCAN+rVV10's, and it agrees on the order of 10 of 10 pairs of bands 20 to 200 cm⁻¹ apart. PBEsol's wavenumbers lie a mean 5.1% below r²SCAN+rVV10's, and it agrees on the order of 6 of 6 pairs of bands 20 to 200 cm⁻¹ apart.", "positions_Å": "Ge2 3.82 1.33 13.69; Ge5 5.79 2.75 13.69; Si8 3.82 6.83 13.64; Si9 7.73 6.80 13.60; H78 3.75 5.95 14.84; H79 7.82 5.93 14.80; Ge83 5.73 3.79 15.90; Ge84 3.85 0.28 15.90; H85 2.72 0.89 16.73; H86 3.71 -1.23 15.90; H87 5.19 0.63 16.56; H88 5.89 5.31 15.91; H89 4.38 3.45 16.54; H90 6.84 3.17 16.75"}, "difference_spectrum": {"about": "r²SCAN+rVV10's harmonic spectrum of the moving groups alone, after the step less before, for a field along the normal, with Gaussian lines 20 cm⁻¹ wide at half height. These are its largest peaks above 950 cm⁻¹ that come from the bands given, each as the km/mol of one line of the same height. A band that only shifts makes a loss beside a gain, though one of the two can be too low or too weak to be listed. Gases aren't included. Nor are any groups that were held, whose intensities can change by as much or more, as an adsorbate screens or turns them.", "peaks": [{"per_cm": 2177, "mostly": "Si–H stretch of SiH on three Si"}, {"per_cm": 2163, "gain": 4.7, "mostly": "Ge–H stretch of GeH₃ on Ge"}, {"per_cm": 2141, "loss": 18, "mostly": "Si–H stretch of SiH on three Si"}, {"per_cm": 2115, "gain": 69, "mostly": "symmetric Ge–H stretch of GeH₃ on Ge"}], "held_groups": "By PBEsol's forces in fields of ±0.1 V/Å, and with each bond as a local mode, the held bonds' stretches' summed normal intensity goes from 57 to 39 km/mol for 8 Si–H."}, "run_times": ["r²SCAN+rVV10 relaxation in VASP, after a rough warm-up in PBEsol, 2 runs (82 to 90 atoms): 631 to 776 s each on 32 vCPUs (AMD EPYC, Intel Xeon).", "r²SCAN+rVV10 force constants and dipole derivatives by finite differences in VASP, after a rough warm-up in PBEsol, 5 runs (82 to 90 atoms): 2,532 to 6,355 s each on 32 vCPUs (AMD EPYC, Intel Xeon).", "r²SCAN+rVV10 forces in two fields along the normal in VASP, after a rough warm-up in PBEsol, 2 runs (82 to 90 atoms): 462 to 654 s each on 32 vCPUs (AMD EPYC, Intel Xeon).", "rev-vdW-DF2 relaxation in VASP, after a rough warm-up in PBEsol, 2 runs (82 to 90 atoms): 658 to 765 s each on 16 vCPUs (AMD EPYC).", "rev-vdW-DF2 force constants and dipole derivatives by finite differences in VASP, after a rough warm-up in PBEsol, 3 runs (82 to 90 atoms): 4,011 to 29,992 s each on 16 vCPUs (AMD EPYC).", "rev-vdW-DF2 forces in two fields along the normal in VASP, after a rough warm-up in PBEsol, 2 runs (82 to 90 atoms): 529 to 652 s each on 16 vCPUs (AMD EPYC).", "PBEsol relaxation in VASP, after a rough warm-up in PBEsol, 2 runs (82 to 90 atoms): 335 to 452 s each on 16 vCPUs (AMD EPYC, Intel Xeon).", "PBEsol force constants and dipole derivatives by finite differences in VASP, after a rough warm-up in PBEsol, 3 runs (82 to 90 atoms): 1,866 to 7,092 s each on 16 vCPUs (AMD EPYC).", "PBEsol Born charges by perturbation theory in VASP, after a rough warm-up in PBEsol, 2 runs (82 to 90 atoms): 1,851 to 7,171 s each on 16 vCPUs (AMD EPYC).", "PBEsol forces in two fields along the normal in VASP, after a rough warm-up in PBEsol, 2 runs (82 to 90 atoms): 333 to 395 s each on 16 vCPUs (AMD EPYC)."]}